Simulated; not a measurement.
{"formula": "LaTmO3", "space_group": "Pnma", "property": "point defect", "of": {"defect": "interstitial La"}, "method": {"name": "HSE06 supercell at one k-point, with the atoms held where r²SCAN left them after a search in PBEsol, and corrected for its size", "program": "VASP 6.6.1, with our DFT code for the band gap and the permittivities, and pydefect 0.10.1 for the correction"}, "notes": ["Charges from +3 to −3 were calculated, in a supercell of 80 atoms whose images lie 11.7 Å apart. There, at one mean-value k-point, away from Γ, VASP relaxed 21 defect structures with PBEsol, and then, with r²SCAN, the best at each charge that the defect held. A relaxation stops, often at its first step in the second functional, once it is predicted to gain under 4 meV more in the first or 8 meV in the second, and that gain is counted. One that runs out of steps may have up to 50 meV left. The size correction (after Kumagai and Oba) uses a static permittivity of 27 to 38 by axis.", "Where La has a partly filled d or f shell, its levels are less sure, since its structures and spins come from semilocal functionals, and a hybrid too can misplace such a shell. Much of the conduction-band bottom lies on La, whose 4f levels r²SCAN misplaces, so the defect's levels are less sure than usual.", "Each charge's spin was chosen at a k-point that splits degenerate levels, and in PBEsol unless another came close there, so a higher one may be the true one. Only its likeliest places were calculated, so a lower one may have been missed. Only the nearest neighbours are listed, so longer bonds may be left out.", "The remaining notes are on the crystal's structure and ground state.", "Tm is calculated as trivalent, with its 4f electrons held in the core, so their moment and levels are left out. Its PAW file is pslibrary's, regenerated with an added f projector that was set by agreement with VASP.", "Tm's empty 4f level may really lie below the conduction band, and narrow the gap.", "The gap in r²SCAN is usually too narrow, unless a real 4f level lies inside it."], "caution": "Some of these results are doubtful; see the notes after them.", "values": {"host_band_gap_eV": 6.45, "stable_charges": [3, 1, 0, -1, -3], "further_charges_may_be_stable": true, "transition_levels": [{"charges": "+3/+1", "above_valence_band_eV": 4.41, "below_conduction_band_eV": 2.04}, {"charges": "+1/0", "above_valence_band_eV": 4.47, "below_conduction_band_eV": 1.98}, {"charges": "0/-1", "above_valence_band_eV": 4.7, "below_conduction_band_eV": 1.75}, {"charges": "-1/-3", "above_valence_band_eV": 5.74, "below_conduction_band_eV": 0.71}]}, "structure": {"cell": {"a": 6.017, "b": 8.394, "c": 5.828}, "sites": [["La", "4c", 0.0487, 0.25, 0.4854], ["Tm", "4a", 0, 0, 0], ["O", "4c", 0.4485, 0.25, 0.6212], ["O", "8d", 0.196, 0.5645, 0.6944]], "relaxed_in": "r²SCAN", "starting_structure": "a calculated one from the Materials Project"}, "ground_state": {"method": "r²SCAN", "program": "our DFT code", "energy_above_hull_meV_per_atom": 0, "magnetic_order_without_4f_moments": "none"}, "notes_on_the_results": {"notes": ["VASP then ran HSE06 on seven of the defect's structures and on the perfect cell, with the atoms held. Those are the states that were stable in r²SCAN or might become so, with any other spin that lay lowest in PBEsol but that neither of the two could hold, and the hybrid hasn't tested any other charge. The valence-band top is the perfect cell's highest level, moved by r²SCAN's step from its k-point to the true top, and the gap of 6.4 eV is HSE06's by our DFT code. The 4f electrons of Tm are held in the core, so any band edge, level or trapping that they would bring is left out.", "As the Fermi level rises through the gap, the defect's charge goes from +3 to +1, then 0, then −1, then −3. (+3/+1) lies 4.41 eV above the valence-band top and 2.04 eV below the conduction-band bottom. It takes more than one electron at once, but there the charge +2 lies 0.03 eV higher, so near that a negative U isn't shown. (+1/0) lies 4.47 eV above the valence-band top and 1.98 eV below the conduction-band bottom. (0/−1) lies 4.70 eV above the valence-band top and 1.75 eV below the conduction-band bottom. (−1/−3) lies 5.74 eV above the valence-band top and 0.71 eV below the conduction-band bottom. It takes more than one electron at once (negative U), and there the charge −2 lies 0.14 eV higher.", "Counting from the valence-band top, the study from r²SCAN's energies, in the same gap, has (+3/+1) at 4.36 eV; (+1/0) at 4.51 eV; (0/−1) at 4.70 eV; (−1/−3) at 5.65 eV.", "At a charge of +3, it has 6 O at 2.19 to 2.57 Å, and one La atom has moved 0.8 Å away from it. At a charge of +1, with two unpaired electrons and 74% of the atoms' spin on two La, it has 4 O at 2.28 to 2.39 Å and 1 La at 2.64 Å, and one La atom has moved 1.0 Å away from it. At a charge of 0, with one unpaired electron and 69% of the atoms' spin on two La, it has 6 O at 2.36 to 2.87 Å and 1 La at 2.61 Å, and one O atom has moved 1.1 Å away from it. At a charge of −1, it has 6 O at 2.42 to 2.95 Å and 1 La at 2.59 Å, and one O atom has moved 1.0 Å away from it. At a charge of −3, it has 5 O at 2.47 to 2.65 Å, 1 La at 2.60 Å and 1 Tm at 2.89 Å, and one La atom has moved 1.0 Å away from it.", "In r²SCAN another spin lay about as low at a charge of +1 and −3. The hybrid may not have been run with that spin, so such a charge may be more stable than it seems here.", "The charge 0 is stable by only 0.12 eV, which is within this method's error, so it may not be stable at all. HSE06 often makes so wide a gap too narrow, by a few tenths of an eV or, in the widest, by over 2 eV, so levels may lie further from one edge or both than is given, and one just inside the true gap may be missed.", "The remaining notes are on the crystal's structure and ground state.", "Learned potentials relaxed some other structures of this formula and put them higher, and DFT didn't calculate them, so one may still be lower."], "on_the_method": {"known_error": "This sort of defect wasn't checked systematically, but donors' levels deeper than 0.1 eV were 0.3 eV from measured ones on average, and anion vacancies' 0.5 eV."}}, "run_times": {"this_property": ["Our DFT code, r²SCAN single point (20 atoms, 36 k-points): 16 s on 4 vCPUs (Intel Xeon Platinum 8259CL).", "Our DFT code, HSE06 single point with band energies (20 atoms, 24 k-points, bands at 2 k-points): 2.2 min on 16 vCPUs (Intel Xeon).", "Our DFT code, r²SCAN single point with band energies (20 atoms, 64 k-points, bands at 4 k-points): 24 s on 4 vCPUs (Intel Xeon 6975P-C).", "Our DFT code, r²SCAN DFPT Γ-point phonons, permittivity and Born charges with their ground state (20 atoms, 36 k-points, 144-point k-mesh for the field's response in a reduced basis): 3.9 min on 16 vCPUs (AMD EPYC).", "pydefect, finite-size charge corrections, 33 runs: 2 to 3 s each on 4 vCPUs (AMD EPYC), summing to 72 s.", "Its runs, timed or not, include those on the perfect crystal, and the semilocal search for the defect's structures."]}}